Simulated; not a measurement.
{"formula": "Ca2Cu4Al5", "space_group": "Fmmm", "property": "orbital make-up of the electronic states", "method": {"name": "r²SCAN, with Löwdin's projections of the states", "program": "our DFT code", "known_error": "In our tests on 61 crystals, our DFT code and VASP agreed within 0.05 eV on a centre and 1 point on a share nine times in ten, but another choice of orbitals often changes a share by 10 to 60% of itself, and typically moves a centre by 0.1 eV, or by 0.3 for an early metal's d and 0.7 for a metal's p."}, "notes": ["Our DFT code projects the states on free atoms' orbitals, made orthogonal by Löwdin's method, and our own script averages over energy, so counts and shares are approximate.", "A shell's centre is the mean energy of the middle 80% of its filled states, over all its element's atoms, and its marks are the means around their 10% and 90% points. Its count includes its share of the bonds, so a formally empty shell has one too.", "Energies are from the Fermi level, and states are counted down to −12 eV, or −17 for Al 3p. A shell may have gaps between its marks, so its centre is a mean and needn't be a level. Weight in a distant band can pull a mark far out, and the centre too.", "Densities of states are of both spins, and are converged to about 5%, except beside narrow peaks and in dips. Those at the Fermi level are averaged over about 0.1 eV, so beside a steep edge they take in its tail.", "The rest of the states lies in shells that aren't named, such as most elements' outer s, or in no orbital, as between the atoms. Most metals' empty p shells aren't projected on, so their neighbours' counts and shares take in part of that weight.", "The empty d shell of Ca is projected on for the shares, and not for the counts.", "The d shell of Ca is wide enough to take in part of the neighbours' states, so its weight at the Fermi level can be too high."], "structure": {"cell": {"a": 5.309, "b": 9.347, "c": 15.757}, "sites": [["Ca", "8i", 0, 0, 0.3682], ["Cu", "16m", 0, 0.1615, 0.1285], ["Al", "4a", 0, 0, 0], ["Al", "8e", 0.25, 0.25, 0], ["Al", "8f", 0.25, 0.25, 0.25]], "relaxed_in": "r²SCAN", "starting_structure": "a calculated one from the Alexandria database"}, "values": {"filled_shells": {"Cu 3d": {"electrons_per_atom": 9.7, "centre_eV": -3.6, "lower_mark_eV": -4.3, "upper_mark_eV": -2.8}, "Al 3p": {"electrons_per_atom": 2.7, "centre_eV": -3.1, "lower_mark_eV": -7.0, "upper_mark_eV": -0.6}}, "states_at_the_fermi_level_per_eV_per_atom": 0.28, "mean_states_per_eV_per_atom_in_ranges_from_the_fermi_level": {"−1.5 to 0 eV": 0.39, "−0.3 to 0 eV": 0.34, "0 to 0.3 eV": 0.28, "0 to 1.5 eV": 0.31}, "shares_at_the_fermi_level_percent": {"Al 3p": 55, "Ca 3d": 18, "Cu 3d": 9, "the rest": 17}, "states_at_the_fermi_level_per_eV_per_atom_of_its_element": {"Ca 3d": 0.29, "Cu 3d": 0.072, "Al 3p": 0.35}}, "ground_state": {"method": "r²SCAN", "program": "our DFT code", "energy_above_hull_meV_per_atom": 84, "magnetic_order": "none"}, "notes_on_the_results": {"notes": ["Within 1.5 eV of the Fermi level the density of states, per eV and atom and averaged over about 0.1 eV, is highest (0.49) at −1.15 eV. Within 1.5 eV of the Fermi level it is lowest (0.27) at +0.25 eV."]}, "run_times": {"this_property": ["Our DFT code, r²SCAN single point with density of states, 2 runs (11 atoms, 8×8×8 k-mesh, 15×15×15 k-mesh for the density of states): 35 to 36 s each on 16 vCPUs (AMD EPYC).", "Of these, the runs added for the analysis of the shells (methods run: r²SCAN) used 9.3 vCPU-minutes.", "Of these, the runs added for the analysis of the Fermi level (methods run: r²SCAN) used 9.6 vCPU-minutes.", "A calculation may also rest on runs that weren't added for it."]}}